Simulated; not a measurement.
{"formula": "In2S3", "space_group": "Cc", "property": "surface energy and band edges", "of": {"face": "(1 1 0)", "terminations": ["half a plane of S, with S at 0.85 Å, S at 1.72 Å and In at 2.07 Å beneath it as cut", "half a plane of S, with In at 0.65 Å and S at 0.87 Å beneath it as cut"]}, "method": {"name": "r²SCAN+rVV10 on a slab", "program": "dft"}, "notes": ["The cut leaves half of one plane on each side, and a face that ends in a whole plane can have very different values.", "The cut breaks 5.5 In–S (2.40 to 2.51 Å) bonds per nm², for the two new faces together.", "The slab's two sides differ, so its energy and stress are their means, and any pair of numbers is in the order of the terminations.", "The slab is bare and stoichiometric. A learned potential (PET-OMat) chose its cut.", "The remaining notes are on the crystal's structure and ground state.", "The gap in r²SCAN+rVV10 is typically 20 to 30% too narrow, by our tests."], "caution": "Some of these results are doubtful; see the notes after them.", "structure": {"cell": {"a": 6.851, "b": 11.776, "c": 6.816, "beta": 109.52}, "sites": [["In", "4a", 0, 0.083, 0], ["In", "4a", 0.0281, 0.2594, 0.5038], ["S", "4a", 0.1298, 0.4236, 0.354], ["S", "4a", 0.1426, 0.2602, 0.8926], ["S", "4a", 0.167, 0.0824, 0.3885]], "relaxed_in": "r²SCAN+rVV10", "starting_structure": "a calculated one from the Alexandria database", "slab": {"atoms": 80, "thickness_A": 22.6, "surface_cell": {"a": 6.81, "b": 13.63, "gamma": 80.3}}}, "values": {"mean_surface_energy_J_per_m2": null, "ionisation_energy_eV": null, "electron_affinity_eV": null}, "ground_state": {"method": "r²SCAN+rVV10", "program": "dft", "energy_above_hull_meV_per_atom": 67, "magnetic_order": "none"}, "notes_on_the_results": {"notes": ["As cut, the slab has an electric field inside, from a polar cut or from charge that passes between its sides, and it wasn't relaxed. Another termination of this face needn't have one. Such a field tilts a slab's levels, and makes its energy depend on its thickness. So its figures are unreliable, and none is given as a value.", "The remaining notes are on the crystal's structure and ground state.", "The crystal lies 67 meV per atom above another structure of this formula, a measured one (COD 4000813) in space group I4_1/amd."], "on_the_method": {"known_error": "None applies, since it gives no value."}}, "run_times": {"this_property": ["The learned potential PET-OMat, first guess at the structure, which DFT may not use (10 atoms): 7 s on 4 vCPUs (AMD EPYC).", "The learned potential PET-OMat, screening and relaxations of candidate slabs, 4 runs (at most 128 atoms): from 48 s (1 face) to 10 min (14 faces) on 16 vCPUs, summing to 15 min.", "r²SCAN+rVV10 single point, 24 runs: from 9 s (10 atoms, 150 k-points) to 5.4 min (100 atoms, 28 k-points, cell with vacuum) on 16 vCPUs, summing to 31 min.", "r²SCAN+rVV10 single point, 6 runs: from 8 s (10 atoms, 54 k-points) to 26 s (20 atoms, 30 k-points) on 4 vCPUs (AMD EPYC), summing to 83 s.", "r²SCAN+rVV10 relaxation in a fixed cell, 5 runs (cell with vacuum): from 18 s (30 atoms, 9 k-points, 4 steps) to 87 s (40 atoms, 36 k-points, 5 steps) on 16 vCPUs (AMD EPYC), summing to 3.6 min.", "r²SCAN+rVV10 single point with band energies, 2 runs (40 atoms, bands at 20 k-points, cell with vacuum): 35 s (9 k-points) and 1.8 min (64 k-points) on 16 vCPUs (AMD EPYC).", "r²SCAN+rVV10 single point with band energies, 2 runs (10 atoms, bands at 1 k-point): 6 s (3×3×3 k-mesh) and 8 s (36 k-points) on 4 vCPUs (AMD EPYC).", "HSE06 single point, 3 runs: from 12 s (10 atoms, 36 k-points) to 82 s (30 atoms, 9 k-points, cell with vacuum) on 16 vCPUs (AMD EPYC), summing to 1.9 min.", "Together these used 14 vCPU-hours.", "These runs were for 7 cuts of its faces together."]}}